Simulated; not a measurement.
{"film": "amorphous In–Ga–Zn oxide (In:Ga:Zn = 1:3:2)", "defect": "one added H", "series": "Added H atoms in amorphous In–Ga–Zn oxide (In:Ga:Zn = 1:3:2), from site to site", "method": "Plane-wave PAW DFT in our DFT code, at the one k-point (¼, ¼, ¼) and at the film's own fixed lattice. r²SCAN found the structures, with the middle of a smooth cutoff at 330 eV in the searches and then at 540 eV. HSE06, DD-PBE0 and HISS are single points at those structures, at 510 eV. DD-PBE0 has 1/ε∞ = 0.294 of exact exchange, by the film's calculated ε∞, and HISS is a double range-separated hybrid. An even number of electrons was relaxed without spin, and then tested for a lower magnetic state in r²SCAN, but in the hybrids only at saddles with a narrow gap. \"HSE06, relaxed\" is no single point, but has each structure converged again in HSE06. At each charge DFT relaxed starting structures about the site, and for a full shell that stayed there a learned potential proposed more. The lowest form at the site was taken, which needn't be the lowest in the cell. Where hops were searched, it then settled, step by step, into any lower minimum that it reaches with its electrons kept, either over less than 0.2 eV or, if that minimum is no hop away, by a way no higher than its lowest hop. Values are for the settled form unless they say otherwise. H was searched throughout one sphere, of radius 3.5 Å about an O, so its forms lie at different places. At +1 it's a hydroxyl. At −1 it was searched as H⁻ on metal, and separately as a hydroxyl beside two electrons that metals trap within 4.2 Å of the H, and a level takes the lower of those in each method unless it says otherwise. That second search mostly began by drawing two metals together as the O between them made way. It had no learned potential, hops or settling, so how fast its form arises is unknown, and charge 0 wasn't started from it. A hop moves an O or H by over 1.5 Å to another site, or changes what an H is bonded to. It keeps any trapped electrons at every minimum and saddle on its way, and in r²SCAN has a barrier back of at least 0.15 eV. Its barrier is r²SCAN's highest saddle over the start, with no zero-point energy or correction for images. Where it has several, those within 0.1 eV of that one were tested too, and some lower ones, as where its prefactor is large. Its rate adds the waiting time over any of them that lengthens the wait by a quarter or more in some method. An untested one may still be the slowest. A rate is along that one way, and counts no time in any minimum but the start. A hop's end may fall further. A single hop may be undone, so these aren't the activation energies of diffusion. Climbing-image nudged elastic bands (NEBs) ran towards the likeliest neighbouring minima. A saddle was sought at each hump, and any that converged was relaxed down both sides, until saddles, or NEBs with no hump, joined the two ends, or a few rounds had run. The lowest hops found are given, with each sort of end in turn. Rates are from harmonic transition-state theory with quantum modes and no thermal expansion, times Skodje and Truhlar's tunnelling factor for a parabolic barrier. A prefactor is one saddle's rate divided by exp(−barrier/kT), so it includes the zero-point energy, which the barrier leaves out. Every method's rate has r²SCAN's prefactor, in which any other mode within 15 cm⁻¹ of zero counts as 15. The modes are the whole cell's, at the lower cutoff. Structures and charges are r²SCAN's. In, Ga and Zn count as bonded to O within 2.65, 2.35 and 2.5 Å, and to H within 2.45, 2.2 and 2.25. A bond to O is broken or made if it passes that by 0.15 Å on both sides. Coordinates are in Å from the O, the vacant site, the H or the middle of two H.", "film's_making": "The film is modelled by 8 cubic, periodic and stoichiometric cells of 168 atoms, with no surface and no hydrogen of their own. A learned potential cooled each from a melt, at 10 K/ps from 1,900 to 700 K, at no pressure. r²SCAN relaxed the cells to zero pressure, though a cube keeps a shear stress of about 1 GPa, and aged them: it put a vacancy (neutral, and +2) or a proton at each O, or a hydride beside each metal atom, relaxed, undid that and relaxed again, and kept any form that was over 0.04 eV lower with no O–O or metal–metal bond. A wider search can still find lower ones. A sputtered or ALD film isn't made so, and its structure may differ.", "known_errors": "At 34 sites r²SCAN's search was repeated with twice the effort and another seed. Of their 50 lowest barriers, 37 stayed within 0.05 eV. The rest moved by a median of 24%, and three several-fold, mostly as the defect began in another form. At the full cutoff and with opposite finite differences, 12 hops' r²SCAN prefactors moved by 0.08 of a decade (root mean square; 20%), but the harmonic approximation itself wasn't tested. Converged again in cells eight times as large, in r²SCAN at the lower cutoff, 61 barriers moved by 0.10 eV (root mean square; 12% of their mean), and most where the defect rearranges the film widely. Nine more had saddles whose filled level lay over r²SCAN's conduction edge or within 0.3 eV of it, and at least four of those ionised. Even with their electrons kept at the defect, the nine fell by 25% on average (17% in HSE06 at those structures), and two by over 75%. At the same structures, 31 r²SCAN barriers differed in VASP by 0.05 eV (root mean square; 6%). Against the RPA at the same structures, 36 barriers of defects with H were on average 12% lower in r²SCAN, and 7 to 8% in HSE06 and DD-PBE0, while HISS's scattered by 12%. For 24 of bare vacancies, the root mean square difference was 5% in HSE06 and DD-PBE0, 10% in r²SCAN and 14% in HISS. ", "lab_check": "We found no measurement of single hops in a film, or of H⁻'s, so only H⁺'s long-range diffusion was tested. For H⁺ in crystalline In₂O₃, HSE06's diffusivity at 450 °C was 6 times the measured one, within our bar of 30 times, but its activation energy was 44% (0.21 eV) too high, which misses our bar of 25%. In amorphous InGaZnO₄, HSE06's diffusivity (a geometric mean of eight cells) was off from four measured ones by a factor of 12 (from the logarithms' root mean square), within the bar of 30, being about 12 times too low at 100 °C and 19 times too high at 400. Its activation energy was 54% (0.44 eV) over the slope through those four, which misses the bar of 25%, and the other methods' were 46 to 68% over. The search was widened after the first comparison, in which HSE06 had a factor of 14 and 61%. The four are from one study, by way of a later paper's figure, of films rich in H whose ratio we took to be 1:1:1, and don't lie on one line: deuterium's slope up to 200 °C is 0.89 eV, and H's from 300 °C is 1.29. In crystalline ZnO, where we set no bar as measured slopes disagree, HSE06's diffusivity at 300 °C was about 85 times two measured ones, which traps may lower. Models of films' anneals and transistors' drift that were built on like calculations have missed their tests against measurements.", "cell": {"atoms": "In12 Ga36 Zn24 O96", "side_Å": 12.92, "film's_density_g/cm³": 5.48}, "site": "cell 4, site 126, an O that was chosen at random, apart from its cell's others", "charges": [{"charge": "+1", "start": {"hydrogen_is": "a hydroxyl", "hydrogen": [{"nearest_O_Å": 0.993, "next_O_Å": 1.56, "between_those_O_Å": 2.54, "nearest_O's_metals": "Zn at 1.91 Å (4 O), Zn at 2.01 Å (4 O), Zn at 2.09 Å (5 O)", "Bader_charge_e": 0.62}]}, "search": "21 relaxations at neighbouring places, 61 NEBs and 71 saddles", "hops": [{"hop": "the proton moves to another O", "saddles_on_the_way": 4, "H_moves_Å": [3.46], "film's_change": {"furthest_move": "O by 0.97 Å", "move_over_0.5_Å": "2 O, 1 Ga and 2 Zn", "bonds_broken": "1 Ga–O and 3 Zn–O", "bonds_made": "1 Ga–O and 3 Zn–O"}, "saddle": {"its_unstable_mode_moves_most": "H", "hydrogen": [{"nearest_O_Å": 1.169, "next_O_Å": 1.27, "between_those_O_Å": 2.35, "nearest_O's_metals": "Zn at 1.91 Å (4 O), Zn at 2.03 Å (5 O), Zn at 2.10 Å (4 O)", "Bader_charge_e": 0.61}], "atoms_within_3.5_Å_of_the_moving_H_xyz": "H 0.00 0.00 0.00; O -0.91 0.55 0.49; O 0.94 -0.85 0.07; Zn 0.41 -0.31 1.88; Zn -2.12 -0.01 -0.87; O 0.46 1.11 -2.22; Ga 1.70 -1.84 -1.21; Zn 1.48 2.49 0.83; O 1.29 1.37 2.40; Zn -1.68 2.27 1.26; Ga -0.62 2.50 -1.73; Ga 2.25 1.02 -1.97; O -0.17 3.16 -0.05; O 2.77 1.52 -0.24; O -1.78 -1.06 -2.50", "imaginary_wavenumber_cm⁻¹": 807}, "end": {"hydrogen_is": "a hydroxyl", "hydrogen": [{"nearest_O_Å": 0.976, "next_O_Å": 1.95, "between_those_O_Å": 2.86, "nearest_O's_metals": "Ga at 1.85 Å (4 O), Zn at 2.08 Å (4 O)", "Bader_charge_e": 0.59}]}, "end_over_the_start_eV": {"r²SCAN": 0.39, "HSE06": 0.5, "DD-PBE0": 0.51, "HISS": 0.52, "HSE06, relaxed": 0.5}, "barrier_eV": {"r²SCAN": 0.96, "HSE06": 1.07, "DD-PBE0": 1.08, "HISS": 1.12, "HSE06, relaxed": 1.08}, "barrier's_range_across_methods": {"eV": 0.16, "percent_of_their_mean": 15}, "repeats": [{"method": "r²SCAN in VASP 6.6.1, with its usual PAW potentials (In_d, Ga_d, Zn, O and H), at 600 eV and at the same k-point and structures. Where a filled level lies within 0.5 eV of the conduction edge, the lower of a singlet and a triplet is taken. A charged cell's PBEsol start warns of BRMIX, as it begins from neutral atoms.", "barrier_eV": 0.95}], "zero-point_change_eV": -0.14, "other_saddles_that_slow_it": [{"over_r²SCAN's_highest_eV": {"r²SCAN": -0.03, "HSE06": 0.01, "DD-PBE0": 0.02, "HISS": 0.06}, "imaginary_wavenumber_cm⁻¹": 379, "zero-point_change_eV": -0.08, "prefactor_THz": {"100 °C": 300.0, "250 °C": 260.0, "400 °C": 250.0}}, {"over_r²SCAN's_highest_eV": {"r²SCAN": -0.05, "HSE06": -0.04, "DD-PBE0": -0.05, "HISS": -0.09}, "imaginary_wavenumber_cm⁻¹": 78, "zero-point_change_eV": -0.02, "prefactor_THz": {"100 °C": 11.0, "250 °C": 12.0, "400 °C": 13.0}}], "rates": {"100 °C": {"prefactor_THz": 870.0, "log10_of_the_rate_per_second": {"r²SCAN": 0.7, "HSE06": -1.0, "DD-PBE0": -1.1, "HISS": -1.5, "HSE06, relaxed": -1.1}, "range_in_decades": 2.2, "H's_rate_over_D's": 1.1}, "250 °C": {"prefactor_THz": 270.0, "log10_of_the_rate_per_second": {"r²SCAN": 4.2, "HSE06": 3.1, "DD-PBE0": 3.0, "HISS": 2.8, "HSE06, relaxed": 3.0}, "range_in_decades": 1.5, "H's_rate_over_D's": 1.1}, "400 °C": {"prefactor_THz": 150.0, "log10_of_the_rate_per_second": {"r²SCAN": 6.2, "HSE06": 5.3, "DD-PBE0": 5.2, "HISS": 5.1, "HSE06, relaxed": 5.2}, "range_in_decades": 1.1, "H's_rate_over_D's": 1.1}}, "notes": ["Its rates, and H's over D's (in r²SCAN), count the other saddles given too, while the barrier and the prefactor beside them are those of r²SCAN's highest alone. A height over it is from single points at both saddles, as the search left them, with spin tested only at a narrow gap. Relaxed HSE06 takes HSE06's."]}, {"hop": "the proton moves to another O", "saddles_on_the_way": 2, "at_the_highest": "H turns on its O", "H_moves_Å": [2.77], "film's_change": {"furthest_move": "Zn by 0.61 Å", "move_over_0.5_Å": "1 Zn and 1 O", "bonds_broken": "3 Zn–O", "bonds_made": "1 Ga–O and 2 Zn–O"}, "saddle": {"its_unstable_mode_moves_most": "H", "hydrogen": [{"nearest_O_Å": 0.973, "next_O_Å": 2.05, "between_those_O_Å": 2.71, "nearest_O's_metals": "Zn at 1.92 Å (5 O), Zn at 2.11 Å (4 O), Zn at 2.21 Å (5 O)", "Bader_charge_e": 0.58}], "atoms_within_3.5_Å_of_the_moving_H_xyz": "H 0.00 0.00 0.00; O 0.78 -0.26 0.53; O 0.05 0.30 -2.03; Zn 0.72 -1.48 -1.32; O -2.06 0.37 0.29; Zn 1.15 1.58 0.92; Ga -1.64 -1.28 0.95; Zn -1.74 0.86 -1.57; O -0.98 -2.28 -0.46; O -0.64 -1.65 2.44; Zn 2.44 -1.42 1.09; O -0.49 2.76 1.17; Ga 1.58 1.24 -2.29; O 2.30 1.96 -0.73; O 2.49 -2.18 -0.69; O 0.94 1.35 3.07", "imaginary_wavenumber_cm⁻¹": 303}, "end": {"hydrogen_is": "a hydroxyl", "hydrogen": [{"nearest_O_Å": 0.994, "next_O_Å": 1.66, "between_those_O_Å": 2.64, "nearest_O's_metals": "Ga at 1.86 Å (4 O), Zn at 2.01 Å (4 O)", "Bader_charge_e": 0.59}]}, "end_over_the_start_eV": {"r²SCAN": 0.7, "HSE06": 0.74, "DD-PBE0": 0.76, "HISS": 0.81, "HSE06, relaxed": 0.74}, "barrier_eV": {"r²SCAN": 1.01, "HSE06": 1.02, "DD-PBE0": 1.01, "HISS": 1.03, "HSE06, relaxed": 1.03}, "barrier's_range_across_methods": {"eV": 0.02, "percent_of_their_mean": 2}, "zero-point_change_eV": -0.04, "rates": {"100 °C": {"prefactor_THz": 55.0, "log10_of_the_rate_per_second": {"r²SCAN": 0.1, "HSE06": -0.1, "DD-PBE0": 0.1, "HISS": -0.2, "HSE06, relaxed": -0.1}, "range_in_decades": 0.3, "H's_rate_over_D's": 1.2}, "250 °C": {"prefactor_THz": 52.0, "log10_of_the_rate_per_second": {"r²SCAN": 4.0, "HSE06": 3.9, "DD-PBE0": 4.0, "HISS": 3.8, "HSE06, relaxed": 3.8}, "range_in_decades": 0.2, "H's_rate_over_D's": 1.2}, "400 °C": {"prefactor_THz": 52.0, "log10_of_the_rate_per_second": {"r²SCAN": 6.2, "HSE06": 6.1, "DD-PBE0": 6.1, "HISS": 6.0, "HSE06, relaxed": 6.0}, "range_in_decades": 0.2, "H's_rate_over_D's": 1.1}}}, {"hop": "the proton moves to another O", "saddles_on_the_way": 5, "at_the_highest": "H turns on its O", "H_moves_Å": [3.08], "film's_change": {"furthest_move": "Zn by 1.28 Å", "move_over_0.5_Å": "2 Zn, 3 O and 2 Ga", "bonds_broken": "1 Ga–O and 3 Zn–O", "bonds_made": "2 Ga–O and 3 Zn–O"}, "saddle": {"its_unstable_mode_moves_most": "H", "hydrogen": [{"nearest_O_Å": 0.972, "next_O_Å": 2.12, "between_those_O_Å": 3.02, "nearest_O's_metals": "Zn at 1.95 Å (4 O), Zn at 2.05 Å (4 O), Zn at 2.31 Å (4 O)", "Bader_charge_e": 0.54}], "atoms_within_3.5_Å_of_the_moving_H_xyz": "H 0.00 0.00 0.00; O -0.01 -0.37 0.90; Zn 0.01 -2.08 -0.24; O -0.90 0.68 -1.79; Zn -0.11 1.42 1.66; Ga 0.81 1.39 -1.60; O 1.26 1.96 0.14; O 1.83 -0.09 -1.92; Zn -2.55 0.94 -0.74; Zn 1.79 -1.40 1.91; O 1.84 -2.38 0.25; O -1.86 -2.35 0.30; O -2.79 0.46 1.09; Ga -2.33 -1.19 1.67; O -0.30 -2.30 -2.17; Zn 2.94 1.37 1.03", "imaginary_wavenumber_cm⁻¹": 321}, "end": {"hydrogen_is": "a hydroxyl", "hydrogen": [{"nearest_O_Å": 0.998, "next_O_Å": 1.69, "between_those_O_Å": 2.66, "nearest_O's_metals": "Ga at 1.90 Å (5 O), Zn at 2.02 Å (4 O), Zn at 2.14 Å (5 O)", "Bader_charge_e": 0.63}]}, "end_over_the_start_eV": {"r²SCAN": 0.16, "HSE06": 0.28, "DD-PBE0": 0.3, "HISS": 0.39, "HSE06, relaxed": 0.28}, "barrier_eV": {"r²SCAN": 1.12, "HSE06": 1.23, "DD-PBE0": 1.24, "HISS": 1.29, "HSE06, relaxed": 1.23}, "barrier's_range_across_methods": {"eV": 0.17, "percent_of_their_mean": 14}, "zero-point_change_eV": -0.05, "other_saddles_that_slow_it": [{"over_r²SCAN's_highest_eV": {"r²SCAN": -0.01, "HSE06": -0.02, "DD-PBE0": -0.02, "HISS": -0.01}, "imaginary_wavenumber_cm⁻¹": 672, "zero-point_change_eV": -0.13, "prefactor_THz": {"100 °C": 790.0, "250 °C": 280.0, "400 °C": 160.0}}], "rates": {"100 °C": {"prefactor_THz": 98.0, "log10_of_the_rate_per_second": {"r²SCAN": -1.2, "HSE06": -2.6, "DD-PBE0": -2.9, "HISS": -3.5, "HSE06, relaxed": -2.7}, "range_in_decades": 2.3, "H's_rate_over_D's": 1.5}, "250 °C": {"prefactor_THz": 90.0, "log10_of_the_rate_per_second": {"r²SCAN": 3.0, "HSE06": 2.0, "DD-PBE0": 1.9, "HISS": 1.4, "HSE06, relaxed": 2.0}, "range_in_decades": 1.6, "H's_rate_over_D's": 1.5}, "400 °C": {"prefactor_THz": 91.0, "log10_of_the_rate_per_second": {"r²SCAN": 5.4, "HSE06": 4.6, "DD-PBE0": 4.5, "HISS": 4.1, "HSE06, relaxed": 4.6}, "range_in_decades": 1.3, "H's_rate_over_D's": 1.5}}, "notes": ["Its rates, and H's over D's (in r²SCAN), count the other saddle given too, while the barrier and the prefactor beside them are those of r²SCAN's highest alone. A height over it is from single points at both saddles, as the search left them, with spin tested only at a narrow gap. Relaxed HSE06 takes HSE06's."]}]}, {"charge": "−1", "start": {"hydrogen_is": "H on metal", "hydrogen": [{"nearest_O_Å": 2.352, "its_metals": "Zn at 1.61 Å (3 O), In at 2.06 Å (4 O)", "Bader_charge_e": -0.44}]}, "search": "22 relaxations at neighbouring places, 17 NEBs and 21 saddles", "ionising": "It can give electrons to the conduction band, as it becomes a hydroxyl. In r²SCAN the lowest such way found has its top 1.10 eV over the start. That is only an upper bound, and has no rate, since the band lies well over its true edge at this k-point.", "hops": [{"hop": "H moves among the metals", "saddles_on_the_way": 1, "H_moves_Å": [1.98], "film's_change": {"furthest_move": "O by 1.24 Å", "move_over_0.5_Å": "2 O, 2 Ga and 2 Zn", "bonds_broken": "2 Ga–O and 1 Zn–O", "bonds_made": "1 In–O, 1 Ga–O and 2 Zn–O"}, "saddle": {"its_unstable_mode_moves_most": "O", "hydrogen": [{"nearest_O_Å": 2.31, "its_metals": "Zn at 1.67 Å (4 O), Ga at 2.03 Å (4 O)", "Bader_charge_e": -0.46}], "moving_O's_metals": "Ga at 1.85 Å (4 O), Zn at 1.95 Å (5 O), In at 2.26 Å (5 O), Zn at 2.46 Å (4 O)", "atoms_within_3.5_Å_of_the_moving_O_xyz": "O 0.00 0.00 0.00; Ga 0.15 -0.73 -1.69; Zn -1.19 -0.87 1.27; In 0.97 2.04 -0.13; H 2.04 -0.35 -1.03; Zn 2.27 -0.76 0.58; O -0.89 2.45 -0.88; O 0.68 1.86 1.94; O -0.09 0.69 -2.83; O -2.18 0.86 1.81; O -0.74 -2.74 0.85; Ga -2.20 1.98 0.40; O -1.53 -1.53 -2.11; O 1.07 -2.31 -2.16; O 1.89 -1.82 2.15; Zn -0.74 1.23 3.08; O -3.26 0.92 -0.86", "imaginary_wavenumber_cm⁻¹": 79}, "end": {"hydrogen_is": "H on metal", "hydrogen": [{"nearest_O_Å": 2.341, "its_metals": "Ga at 1.61 Å (4 O)", "Bader_charge_e": -0.46}]}, "end_over_the_start_eV": {"r²SCAN": 0.38, "HSE06": 0.55, "DD-PBE0": 0.64, "HISS": 0.82, "HSE06, relaxed": 0.55}, "barrier_eV": {"r²SCAN": 0.69, "HSE06": 0.86, "DD-PBE0": 0.96, "HISS": 1.18, "HSE06, relaxed": 0.86}, "barrier's_range_across_methods": {"eV": 0.49, "percent_of_their_mean": 53}, "repeats": [{"method": "r²SCAN in VASP 6.6.1, with its usual PAW potentials (In_d, Ga_d, Zn, O and H), at 600 eV and at the same k-point and structures. Where a filled level lies within 0.5 eV of the conduction edge, the lower of a singlet and a triplet is taken. A charged cell's PBEsol start warns of BRMIX, as it begins from neutral atoms.", "barrier_eV": 0.57}], "zero-point_change_eV": -0.13, "rates": {"100 °C": {"prefactor_THz": 1800.0, "log10_of_the_rate_per_second": {"r²SCAN": 5.9, "HSE06": 3.6, "DD-PBE0": 2.3, "HISS": -0.6, "HSE06, relaxed": 3.6}, "range_in_decades": 6.6, "H's_rate_over_D's": 1.1}, "250 °C": {"prefactor_THz": 1100.0, "log10_of_the_rate_per_second": {"r²SCAN": 8.4, "HSE06": 6.7, "DD-PBE0": 5.8, "HISS": 3.7, "HSE06, relaxed": 6.7}, "range_in_decades": 4.7, "H's_rate_over_D's": 1.0}, "400 °C": {"prefactor_THz": 830.0, "log10_of_the_rate_per_second": {"r²SCAN": 9.8, "HSE06": 8.5, "DD-PBE0": 7.8, "HISS": 6.1, "HSE06, relaxed": 8.4}, "range_in_decades": 3.6, "H's_rate_over_D's": 1.0}}}, {"hop": "H moves among the metals", "saddles_on_the_way": 1, "H_moves_Å": [2.49], "film's_change": {"furthest_move": "O by 1.37 Å", "move_over_0.5_Å": "3 O, 1 Ga and 1 Zn", "bonds_broken": "3 Ga–O and 1 Zn–O", "bonds_made": "1 In–O, 1 Ga–O and 1 Zn–O"}, "saddle": {"its_unstable_mode_moves_most": "O", "hydrogen": [{"nearest_O_Å": 2.276, "its_metals": "Zn at 1.54 Å (3 O)", "Bader_charge_e": -0.4}], "moving_O's_metals": "Ga at 1.82 Å (4 O), Zn at 1.98 Å (5 O), Ga at 2.32 Å (5 O), In at 2.32 Å (5 O)", "atoms_within_3.5_Å_of_the_moving_O_xyz": "O 0.00 0.00 0.00; Ga 0.19 -0.90 -1.57; Zn -0.68 -1.08 1.51; H 1.50 -0.39 1.67; Ga -1.64 1.56 0.50; In 1.29 1.93 0.09; O -0.50 2.37 -0.82; O -1.76 0.58 2.03; O 0.10 0.48 -2.74; O 1.00 1.82 2.16; O -1.35 -1.82 -1.98; O -2.90 0.70 -0.69; O -0.32 -2.92 1.13; O 1.38 -2.29 -1.84; Zn 2.81 -1.12 1.30; Zn -2.90 -1.38 -0.85; Zn -0.33 0.98 3.31; In -1.74 1.57 -2.59", "imaginary_wavenumber_cm⁻¹": 70}, "end": {"hydrogen_is": "H on metal", "hydrogen": [{"nearest_O_Å": 2.305, "its_metals": "Zn at 1.71 Å (4 O), Zn at 1.84 Å (4 O), Ga at 1.98 Å (4 O)", "Bader_charge_e": -0.49}]}, "end_over_the_start_eV": {"r²SCAN": 0.6, "HSE06": 0.72, "DD-PBE0": 0.82, "HISS": 1.02, "HSE06, relaxed": 0.72}, "barrier_eV": {"r²SCAN": 0.95, "HSE06": 1.1, "DD-PBE0": 1.19, "HISS": 1.36, "HSE06, relaxed": 1.1}, "barrier's_range_across_methods": {"eV": 0.41, "percent_of_their_mean": 36}, "zero-point_change_eV": -0.11, "rates": {"100 °C": {"prefactor_THz": 1200.0, "log10_of_the_rate_per_second": {"r²SCAN": 2.3, "HSE06": 0.2, "DD-PBE0": -1.0, "HISS": -3.2, "HSE06, relaxed": 0.2}, "range_in_decades": 5.5, "H's_rate_over_D's": 1.0}, "250 °C": {"prefactor_THz": 850.0, "log10_of_the_rate_per_second": {"r²SCAN": 5.8, "HSE06": 4.3, "DD-PBE0": 3.5, "HISS": 1.9, "HSE06, relaxed": 4.3}, "range_in_decades": 3.9, "H's_rate_over_D's": 1.0}, "400 °C": {"prefactor_THz": 740.0, "log10_of_the_rate_per_second": {"r²SCAN": 7.8, "HSE06": 6.6, "DD-PBE0": 6.0, "HISS": 4.7, "HSE06, relaxed": 6.6}, "range_in_decades": 3.1, "H's_rate_over_D's": 1.0}}}]}], "note_on_the_runs": "A run of rough relaxations has up to four, with the time of all and the steps of the longest.", "run_times": ["rough r²SCAN relaxations of a search, in our DFT code, 11 runs (169 atoms): 144 to 498 s each on 8 vCPUs (AMD EPYC).", "rough r²SCAN bands, with their saddles and descents, in our DFT code, 78 runs (169 atoms): 161 to 2,292 s each on 8 vCPUs (AMD EPYC, Intel Xeon).", "rough r²SCAN relaxations of a search, in our DFT code (169 atoms): 599 s on 4 vCPUs (AMD EPYC).", "r²SCAN saddle search and single point, in our DFT code, 6 runs (169 atoms): 253 to 325 s each on 8 vCPUs (AMD EPYC, Intel Xeon).", "single points in HSE06, DD-PBE0, HISS, with the search for lower states, in our DFT code, 3 runs (169 atoms): 40 to 50 s each on one H100.", "HSE06 saddle search and single point, in our DFT code, 2 runs (169 atoms): 25 to 26 s each on one H100.", "r²SCAN relaxation and single point, in our DFT code, 5 runs (169 atoms): 185 to 288 s each on 8 vCPUs (AMD EPYC).", "single points in HSE06, DD-PBE0, HISS, with the search for lower states, in our DFT code, 7 runs (169 atoms): 39 to 54 s each on one H200.", "HSE06 relaxation and single point, in our DFT code, 4 runs (169 atoms): 20 to 22 s each on one H200.", "the whole cell's rough r²SCAN force constants, by finite differences, in our DFT code, 8 runs (169 atoms): 175 to 285 s each on one H100.", "HSE06 relaxation and single point, in our DFT code (169 atoms): 22 s on one H100.", "HSE06 saddle search and single point, in our DFT code, 3 runs (169 atoms): 25 to 40 s each on one H200.", "the whole cell's rough r²SCAN force constants, by finite differences, in our DFT code, 4 runs (169 atoms): 156 to 200 s each on one H200.", "single points in r²SCAN, HSE06, DD-PBE0, HISS, with the search for lower states, in our DFT code, 8 runs (169 atoms): 44 to 56 s each on one H100."]}